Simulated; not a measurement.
{"formula": "CsLaW2O8", "space_group": "C2/c", "property": "effective masses", "method": {"name": "r²SCAN without spin–orbit coupling or phonons, as the bare bands' conductivity masses, averaged over each edge's carriers at 300 K", "program": "The DFT code and BoltzTraP2 26.3.1"}, "notes": ["A carrier's mass is the harmonic mean over directions.", "The distance to the next band is the least at one k-point, among the states within 0.1 eV of the edge.", "Spin–orbit coupling on its heavy atoms can change the masses markedly.", "Coordinates of k are in the reciprocal axes of the conventional cell.", "The remaining notes are on the crystal's structure and ground state.", "In a wide-gap oxide of Ti, V, Nb, Ta, Mo or W, the gap in r²SCAN is typically 0 to 15% below the measured edge of absorption, by our tests."], "caution": "Some of these results are doubtful; see the notes after them.", "structure": {"cell": {"a": 10.974, "b": 10.924, "c": 7.762, "beta": 130.3}, "sites": [["Cs", "4e", 0, 0.1952, 0.25], ["La", "4e", 0, 0.7738, 0.25], ["W", "8f", 0.1884, 0.4978, 0.7272], ["O", "8f", 0.0244, 0.3968, 0.9745], ["O", "8f", 0.1396, 0.0733, 0.7022], ["O", "8f", 0.1827, 0.4348, 0.4291], ["O", "8f", 0.2343, 0.1539, 0.143]], "relaxed_in": "r²SCAN", "starting_structure": "a calculated one from the Materials Project"}, "values": {"electron_mass_mₑ": 3.9, "electron_masses_by_direction_mₑ": {"at 11° from the normal to the bc plane": 2.5, "at 11° from c": 3.2, "along b": 20}, "electron_density_of_states_mass_mₑ": 5.9, "effective_density_of_conduction_states_at_300_K_per_cm3": 3.6e+20, "conduction_bottom_at": "near k = (0, 0.52, 0)", "distance_to_the_next_conduction_band_eV": 0.05, "hole_mass_mₑ": 3.5, "hole_masses_by_direction_mₑ": {"at 13° from c": 2.0, "at 13° from the normal to the bc plane": 3.8, "along b": 11}, "hole_density_of_states_mass_mₑ": 4.4, "effective_density_of_valence_states_at_300_K_per_cm3": 2.3e+20, "valence_top_at": "Γ", "distance_to_the_next_valence_band_eV": 0.0}, "ground_state": {"method": "r²SCAN", "program": "dft", "energy_above_hull_meV_per_atom": 0, "magnetic_order": "none"}, "notes_on_the_results": {"on_the_method": {"known_error": "We have no test on bands as narrow as its electrons' and holes', whose masses depend strongly on the functional, and whose real carriers often hop as small polarons."}}, "run_times": {"this_property": ["r²SCAN single point with band energies, 5 runs (24 atoms, 3×3×3 k-mesh): from 14 s (bands at 48 k-points) to 44 s (bands at 320 k-points) on 16 vCPUs (Intel Xeon), summing to 2.7 min.", "r²SCAN single point with band energies (24 atoms, 3×3×3 k-mesh, bands at 1 k-point): 12 s on 4 vCPUs (Intel Xeon).", "BoltzTraP2, band interpolation and Boltzmann transport (24 atoms, 13 bands, 565 irreducible k-points): 8 s on 4 vCPUs (Intel Xeon).", "Together these used 44 vCPU-minutes."]}}